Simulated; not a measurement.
{"formula": "Hf2FePtSb2", "space_group": "I-42d", "property": "refractive index and optical absorption", "method": {"name": "r²SCAN by independent particles, moved to HSE06's gap, without excitons, local fields, phonons or spin–orbit coupling", "program": "dft", "known_error": "In our tests on 54 crystals with direct gaps over 1.2 eV, it missed the refractive index measured below the gap by 3% on average, while Abbe numbers were about a quarter too high, and absorption near the edge was often only half the measured."}, "notes": ["If p, d or f levels of Pt and Sb form a band edge, spin–orbit coupling mixes them, which can brighten a weak or forbidden transition, though not one that parity forbids.", "The onsets share the error of HSE06's gap. In our tests on eight compounds of Cr, Fe, Co or Ni without moments, HSE06's gap was always wider than the measured one, by 0.5 to 2.3 eV, about as much as it lay above plain r²SCAN's.", "The remaining notes are on the crystal's structure and ground state.", "The gap in r²SCAN is typically 20 to 30% too narrow, by our tests."], "caution": "Some of these results are doubtful; see the notes after them.", "values": {"refractive_index_at_long_wavelengths": 3.97, "electronic_permittivity": 15.8, "refractive_index_at_589_nm": 5.34, "refractive_index_at_589_nm_by_polarisation": {"across c": 5.36, "along c": 5.29}, "birefringence_at_long_wavelengths": 0.043, "birefringence_at_589_nm": 0.064, "abbe_number": null, "onset_of_direct_absorption_at_1_per_μm_eV": 2.08, "onset_above_band_gap_eV": 0.41, "onset_of_direct_absorption_at_10_per_μm_eV": 2.22, "direct_absorption_at_589_nm_per_μm": 1.4, "efficiency_of_an_ideal_solar_cell_0.5_μm_thick_by_direct_absorption_percent": 16.6}, "structure": {"cell": {"a": 6.223, "c": 12.306}, "sites": [["Hf", "8d", 0.2409, 0.25, 0.125], ["Fe", "4a", 0, 0, 0], ["Pt", "4b", 0, 0, 0.5], ["Sb", "8d", 0.7705, 0.25, 0.125]], "relaxed_in": "r²SCAN", "starting_structure": "a calculated one from the Open Quantum Materials Database"}, "ground_state": {"method": "r²SCAN", "program": "dft", "energy_above_hull_meV_per_atom": 0, "magnetic_order": "none"}, "notes_on_the_results": {"notes": ["Every transition is moved up by 0.37 eV, which makes the least direct gap 1.73 eV, as in HSE06. The band gap in HSE06 is 1.68 eV, and without phonons nothing is absorbed between the two.", "The transition across r²SCAN's least direct gap, at Γ, is forbidden or nearly so: its Kane energy 2|p|²/m is under 0.01 eV. The first transition at that point whose mean Kane energy is 1 eV or more lies 0.29 eV higher.", "Direct absorption that is under 1 per μm, but can still matter in a thick piece, begins at the least direct gap of 1.73 eV.", "The polarisations' onsets lie close together: their spread, from where one reaches 1 per μm to where all do, is 0.08 eV.", "Up to 9 eV, the mean ε₂, smoothed by 0.1 eV, has peaks of 25 at 2.6 eV, 25 at 3.3 eV and 17 at 5.0 eV.", "Light of 589 nm lies above the direct gap, so the index there is the real part of a complex one, which we haven't tested and which can change fast with the wavelength. The mean index rises by 0.7754 from 656 to 486 nm, for an Abbe number of 5.6, which doesn't count, since the crystal absorbs at or near those wavelengths.", "Sunlight (AM1.5G) offers 23.2 mA/cm² above the band gap of 1.68 eV, of which a film 500 nm thick on a mirror, with no reflection at its front, absorbs 13.3 by direct transitions. With only the radiative loss of a perfect absorber with that gap, a film's efficiency would be 16.6%."]}, "run_times": {"this_property": ["HSE06 single point with band energies, 2 runs (12 atoms, 75 k-points): 33 s (bands at 1 k-point) and 58 s (bands at 4 k-points) on 16 vCPUs (AMD EPYC).", "r²SCAN single point with independent-particle optics (12 atoms, 75 k-points, 203 bands, k·p interpolation between the k-points): 89 s on 4 vCPUs (AMD EPYC).", "r²SCAN single point with independent-particle optics (12 atoms, 75 k-points, 1 k-point for the optics, 58 empty bands): 23 s on 4 vCPUs (AMD EPYC).", "Together these used 32 vCPU-minutes."]}}